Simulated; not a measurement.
{"formula": "Ba5Ta2O9Cl2", "space_group": "P6_3/mmc", "property": "electric field gradients and quadrupole couplings", "method": {"name": "r²SCAN", "program": "dft", "known_error": "In our tests on 74 crystals, 83 quadrupole couplings of various elements lay typically 10% from the measured ones, and within 25% four times in five, though small ones can be far off."}, "notes": ["The gradients are for atoms at rest. Vzz is the tensor's principal value of largest size. A coupling is the size of eQVzz/h, for the isotope's tabulated quadrupole moment Q (Stone, IAEA, INDC(NDS)-0833, 2021). A site's number counts its element's sites in the structure's order.", "Spin–orbit coupling is left out, which can move the gradients at and beside Ta. In our tests it moved some heavy elements' by next to nothing, and Bi's in Bi₂Se₃ by over half.", "The remaining notes are on the crystal's structure and ground state.", "In a wide-gap oxide of Ti, V, Nb, Ta, Mo or W, the gap in r²SCAN is typically 0 to 15% below the measured edge of absorption, by our tests."], "structure": {"cell": {"a": 5.966, "c": 24.959}, "sites": [["Ba", "2c", "1/3", "2/3", 0.25], ["Ba", "4f", "1/3", "2/3", 0.0822], ["Ba", "4f", "1/3", "2/3", 0.6725], ["Ta", "4e", 0, 0, 0.1898], ["O", "6h", 0.852, 0.704, 0.25], ["O", "12k", 0.1628, 0.3256, 0.1557], ["Cl", "4f", "1/3", "2/3", 0.5473]], "relaxed_in": "r²SCAN", "starting_structure": "a measured one from the Crystallography Open Database"}, "values": {"sites": {"Ba1": {"Vzz_1e21_V_per_m2": -2.76, "asymmetry": 0.0, "isotope": "137Ba", "quadrupole_coupling_size_MHz": 15.8, "highest_NQR_line_MHz": 7.89}, "Ba2": {"Vzz_1e21_V_per_m2": -17.5, "asymmetry": 0.0, "isotope": "137Ba", "quadrupole_coupling_size_MHz": 99.9, "highest_NQR_line_MHz": 50.0}, "Ba3": {"Vzz_1e21_V_per_m2": -1.73, "asymmetry": 0.0, "isotope": "137Ba", "quadrupole_coupling_size_MHz": 9.88, "highest_NQR_line_MHz": 4.94}, "Ta": {"Vzz_1e21_V_per_m2": 13.7, "asymmetry": 0.0, "isotope": "181Ta", "quadrupole_coupling_size_MHz": 1049, "highest_NQR_line_MHz": 225}, "O1": {"Vzz_1e21_V_per_m2": -2.21, "asymmetry": 0.65, "isotope": "17O", "quadrupole_coupling_size_MHz": 1.37, "highest_NQR_line_MHz": 0.383}, "O2": {"Vzz_1e21_V_per_m2": -1.99, "asymmetry": 0.64, "isotope": "17O", "quadrupole_coupling_size_MHz": 1.23, "highest_NQR_line_MHz": 0.346}, "Cl": {"Vzz_1e21_V_per_m2": -0.44, "asymmetry": 0.0, "Vzz_axis": "along c (towards a neighbouring Ba)", "isotope": "35Cl", "quadrupole_coupling_size_MHz": 0.877, "highest_NQR_line_MHz": 0.439}}}, "ground_state": {"method": "r²SCAN", "program": "dft", "energy_above_hull_meV_per_atom": 0, "magnetic_order": "none"}, "notes_on_the_results": {"notes": ["By Löwdin's projections, Cl's p orbital along the axis of Vzz holds 1.83 electrons, and the two across it 1.86 each on average. These counts move charge from anions to cations, so they compare only between sites with like neighbours, and to about 0.03 electron. In our tests an imbalance of under 0.2 electron followed the gradient poorly."]}, "run_times": {"this_property": ["r²SCAN single point with electric field gradients (36 atoms, 98 k-points): 16 s on 16 vCPUs (AMD EPYC).", "r²SCAN single point (36 atoms, 98 k-points): 23 s on 16 vCPUs (AMD EPYC).", "Together these used 10 vCPU-minutes."]}}